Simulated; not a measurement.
{"step": "cyclo[C(C(CH2)2)CH(O)CHC(CH2)CHCH]* → cyclo[C(C(CH2)2)CH(O)CHC(CH)CHCH]* + H*", "face": "Ru(0001)", "about": "Part of a network of reactions for the thermal atomic layer deposition of Ru on itself. The slab was cut from the crystal at rev-vdW-DF2's lattice (a = 2.711, c = 4.276 Å), and is 6.4 Å thick, with its lowest 50% of atoms held. In rev-vdW-DF2's tests of this slab with Cl, CO and an adatom, a finer k-mesh than the energies' moved an energy of adsorption by up to 0.01 eV (0.5%), a wider cell (where the site was the same) by 0.01 eV (0.6%), and more held layers by 0.07 eV (3.3%), where the percentages are of those energies' mean size.", "method": "Plane-wave PAW DFT in our DFT code. rev-vdW-DF2 made the structures and vibrations, from starts that learned potentials proposed, and r²SCAN+rVV10, optB88-vdW and RPBE are single points on those structures. optB88-vdW is close kin to rev-vdW-DF2, so their agreement shows little, and RPBE has no dispersion, so it binds large fragments too weakly. A star marks what is adsorbed. Each fragment is alone in its cell on a clean face, where a film that grows is crowded and rough. Energies are electronic, with no zero-point energy unless they say so. The slab is Ru100, with its lowest 50 atoms held, in a cell of 1.59 nm² by 22.5 Å, with a dipole correction. Its k-mesh is 2×2 shifted for structures and 3×3 shifted for energies, which are extrapolated from a Gaussian smearing of 0.2 eV. Each energy had a search for lower electronic states. rev-vdW-DF2's also tested for a magnet, and the other methods have spin only where it found one. Wavenumbers are with the slab held still, so by the reduced mass the stretch of a bond to one of its atoms is too low, by up to about half where that atom is much the lighter. Reactants and products are each at their lowest found, and apart, from runs that aren't among those timed here. Atoms count as bonded within 1.22 times the sum of their covalent radii plus 0.1 Å, and hollows of different stacking aren't told apart.", "search": "The learned potential PET-MAD began 18 scans and 40 guesses with the bonds half made, and refined the lowest, which it also tried at 24 other places. Another learned potential climbed from 32 copies of the lowest tops. DFT tried 1 of the lowest paths, and a lower one may exist. Moves between sites and conformers are taken to be faster than the step. One calculator jumped between all these structures, which is the likely cause of any warning on its trajectory's energy.", "known_errors": ["Against 15 barriers of small molecules on Ru, Rh, Ir and NiAl, derived from measurements (three are those of functionals that match molecular beams, one of them RPBE), the mean absolute error was 0.41 eV (46% of the mean size) in rev-vdW-DF2, 0.50 (55%) in r²SCAN+rVV10, 0.35 (39%) in optB88-vdW and 0.16 (18%) in RPBE. On average rev-vdW-DF2 put the 7 from the gas 0.56 eV (77%) too low, the 5 splittings on the surface 0.29 eV (31%) too low and the 3 recombinations 0.28 eV (22%) too high. In rev-vdW-DF2, 29 differences between them of over 0.2 eV (0.87 on average) were 58% off, and 86% had the right sign. So rev-vdW-DF2 missed our pass mark (0.2 eV and 25%, with differences under 50% off and 85% right in sign). RPBE met it. Trends between faces are barely tested. No measured case had a halogen, a precursor or a large ligand, or was on Mo or a silicide.", "A random 162 steps were searched again on PET-MAD alone, about three times as hard and from another seed. In rev-vdW-DF2 its top was over 0.1 eV lower (about 14% of a typical barrier) in 24, and that much higher in 11. Only 10 of the lower ones were converged saddles that lead to the products, and those were at most 0.5 eV lower.", "As a test of the program alone, VASP made r²SCAN+rVV10 single points on the same structures for 1099 steps of smaller fragments without spin. Its barriers differed from our DFT code's by a mean 0.004 eV (0.6% of their mean size), and by at most 0.03."], "outcome": "The top is a saddle that was converged on DFT's forces, with a negative curvature along its mode. DFT relaxations from its two sides gave the structures before and after it. Those could stop at 0.05 eV/Å, so either may be a shelf and no true minimum.", "top_above_the_reactants_eV": {"rev-vdW-DF2": 1.01, "r²SCAN+rVV10": 1.0, "optB88-vdW": 1.12, "RPBE": 1.11, "range": "0.12 eV, 11% of their mean size (0.12 eV without RPBE)"}, "reaction_energy_eV": {"rev-vdW-DF2": 0.42, "r²SCAN+rVV10": 0.36, "optB88-vdW": 0.55, "RPBE": 0.55, "range": "0.19 eV, 40% of their mean size (0.19 eV without RPBE)", "signs": "agree"}, "rates": {"about": "By transition-state theory, at kT/h over the highest in free energy of the top and the two sides, with no tunnelling, diffusion or count of equivalent paths. Where two fragments meet, a constant is per site, and is to be multiplied by both coverages. The adsorbate's atoms vibrate harmonically on a rigid slab, with imaginary modes and those under 50 cm⁻¹ raised to that, which understates the entropy of what is loosely bound.", "°C": [200, 300, 400], "forward": {"rev-vdW-DF2_zero_point_change_to_the_top_eV": -0.17, "rev-vdW-DF2_prefactor_over_the_top_at_300_°C_per_s": "8.8e+12", "log10_rate_constant_per_s": {"rev-vdW-DF2": [3.9, 5.5, 6.7], "r²SCAN+rVV10": [4.1, 5.7, 6.8], "optB88-vdW": [2.7, 4.6, 5.9], "RPBE": [2.8, 4.7, 6.0], "range": [1.4, 1.1, 0.9], "range_without_RPBE": [1.4, 1.1, 0.9]}}, "backward": {"rev-vdW-DF2_zero_point_change_to_the_top_eV": 0.0, "rev-vdW-DF2_prefactor_over_the_top_at_300_°C_per_s": "1.1e+13", "log10_rate_constant_per_s": {"rev-vdW-DF2": [6.7, 7.8, 8.6], "r²SCAN+rVV10": [6.2, 7.4, 8.3], "optB88-vdW": [6.9, 8.0, 8.8], "RPBE": [6.9, 8.0, 8.8], "range": [0.7, 0.6, 0.5], "range_without_RPBE": [0.7, 0.6, 0.5]}}}, "in_rev-vdW-DF2": {"apart": {"cyclo[C(C(CH2)2)CH(O)CHC(CH2)CHCH]*": "C to 1 Ru (×7); O to 1 Ru", "cyclo[C(C(CH2)2)CH(O)CHC(CH)CHCH]*": "C to 3 Ru; C to 1 Ru (×7); O to 1 Ru", "H*": "H to 3 Ru"}, "along_the_path": {"before": {"eV_against_the_top_on_the_structures_mesh": -1.0, "parting_C1–H2_Å": 1.1, "bonded": "C to 1 Ru (×7); O to 1 Ru"}, "top": {"eV_against_the_top_on_the_structures_mesh": 0.0, "parting_C1–H2_Å": 1.6, "bonded": "C to 3 Ru; H to 1 Ru; C to 1 Ru (×7); O to 1 Ru"}, "after": {"eV_against_the_top_on_the_structures_mesh": -0.52, "parting_C1–H2_Å": 2.88, "bonded": "C to 3 Ru; H to 3 Ru; C to 1 Ru (×7); O to 1 Ru"}}, "at_the_top": {"bonds_to_the_slab_Å": {"C1–Ru(s)": [2.03, 2.24, 2.46], "H2–Ru(s)": [1.68], "C4–Ru(s)": [2.16], "C5–Ru(s)": [2.19], "C7–Ru(s)": [2.39], "C9–Ru(s)": [2.15], "C11–Ru(s)": [2.16], "C14–Ru(s)": [2.19], "O19–Ru(s)": [1.99], "C20–Ru(s)": [2.25]}, "own_bonds_Å": {"C1–C4": 1.46, "C4–C5": 1.47, "C5–C7": 1.45, "C7–C9": 1.45, "C9–C10": 1.48, "C10–C11": 1.46, "C10–C14": 1.45, "C9–C17": 1.54, "C17–O19": 1.42, "C4–C20": 1.42, "C17–C20": 1.5}, "bader_charge_e": -1.32, "bader_charges_e": {"C1": -0.31, "C4": -0.06, "C5": -0.11, "C7": -0.11, "C9": -0.12, "C10": -0.06, "C11": -0.16, "C14": -0.17, "C17": 0.55, "O19": -0.96, "C20": -0.11}, "work_function_eV": {"clean": 5.29, "with_it": 4.56}, "d_band_centre_of_the_bonded_atoms_when_clean_eV": -1.46, "largest_move_of_a_slab_atom_Å": 0.17, "wavenumbers_cm-1": "816i 111 121 163 271 290 307 332 347 353 373 399 427 447 459 471 493 514 542 583 591 611 626 658 678 710 729 760 822 831 851 874 905 924 944 967 987 1007 1042 1077 1095 1176 1194 1234 1251 1257 1281 1299 1354 1361 1404 1421 1435 1792 2784 2811 2978 2985 2994 3025 3027 3060 3086", "structure_Å": "C1 0.00 0.00 1.62; H2 -0.25 1.57 1.72; H3 -0.87 -0.45 2.16; C4 1.32 -0.34 2.15; C5 2.46 0.59 2.15; H6 2.36 1.54 2.68; C7 3.77 -0.03 2.12; H8 4.62 0.63 2.36; C9 3.99 -1.47 2.15; C10 5.36 -2.02 2.16; C11 6.53 -1.15 2.18; H12 6.41 -0.14 2.58; H13 7.42 -1.64 2.60; C14 5.58 -3.45 2.20; H15 4.77 -4.08 2.57; H16 6.57 -3.74 2.55; C17 2.83 -2.37 2.61; H18 2.95 -2.56 3.70; O19 2.79 -3.64 1.99; C20 1.50 -1.73 2.33; H21 0.64 -2.33 2.64; Ru(s) -1.48 -1.16 0.02; Ru(s) 1.22 -1.19 0.17; Ru(s) -0.12 1.31 0.07; Ru(s) 2.61 1.19 0.04; Ru(s) 3.97 -1.15 0.02; Ru(s) 6.71 -1.13 0.03; Ru(s) 5.38 -3.52 0.02; Ru(s) 2.62 -3.53 0.01"}}, "notes": ["Whatever has over nine atoms other than H is in a wider cell than the rest. Each energy is taken against its own cell's clean slab."], "run_times": ["a search for a fragment's poses with the learned potential PET-MAD (121 atoms): 1,236 s on 16 vCPUs (AMD EPYC).", "a search for a step's saddles with the learned potential PET-MAD (121 atoms): 943 s on 16 vCPUs (AMD EPYC).", "rev-vdW-DF2 search for a saddle and its ends in our DFT code, with the learned potential PET-MAD choosing the steps (121 atoms): 1,275 s on 16 vCPUs (AMD EPYC).", "rev-vdW-DF2 relaxation of a slab in our DFT code (100 atoms): 82 s on 16 vCPUs (AMD EPYC).", "rev-vdW-DF2 single point on a slab in our DFT code, with a search for lower electronic states, 3 runs (100 to 121 atoms): 38 to 1,127 s each on 16 vCPUs (AMD EPYC).", "r²SCAN+rVV10 single point on a slab in our DFT code, with a search for lower electronic states, 2 runs (100 to 121 atoms): 295 to 445 s each on 16 vCPUs (AMD EPYC).", "optB88-vdW single point on a slab in our DFT code, with a search for lower electronic states, 2 runs (100 to 121 atoms): 97 s each on 16 vCPUs (AMD EPYC, Intel Xeon).", "RPBE single point on a slab in our DFT code, with a search for lower electronic states, 2 runs (100 to 121 atoms): 71 to 111 s each on 16 vCPUs (AMD EPYC).", "searches for saddles and their ends with a learned potential, and not DFT (121 atoms): 21 s on one shared H100.", "rev-vdW-DF2 force constants of an adsorbate by finite differences in our DFT code, 4 runs (121 atoms): 1,267 to 1,867 s each on 16 vCPUs (AMD EPYC)."]}